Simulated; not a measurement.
{"formula": "Sr3Hf2O7", "space_group": "Ccce", "property": "surface energy and band edges", "of": {"face": "(0 1 0)", "termination": "O, with Sr at 0.17 Å beneath it as cut"}, "method": {"name": "r²SCAN on a slab, with HSE06 for the band edges that are marked so", "program": "dft", "known_error": "In our tests on ten faces, ionisation energies were on average 0.4 eV off in HSE06 and 0.8 in r²SCAN, and up to 1.1 and 1.7 too low (MgO), and seven faces' affinities 0.3 and 0.4 eV off on average, and up to 0.9 and 1.2; the surface energy is untested."}, "notes": ["The cut breaks 12.2 Sr–O (2.45 Å) bonds per nm², for the two new faces together.", "The slab is bare and stoichiometric. A learned potential (PET-OMat) chose its cut and starting positions, from which r²SCAN relaxed it, with its middle held. A reconstruction may have been missed.", "The values leave out spin–orbit coupling.", "The remaining notes are on the crystal's structure and ground state.", "The gap in r²SCAN is typically 20 to 30% too narrow, by our tests."], "values": {"surface_energy_J_per_m2": 0.81, "ionisation_energy_eV": 4.34, "electron_affinity_eV": -0.48, "ionisation_energy_hse06_eV": 4.99, "electron_affinity_hse06_eV": -0.7, "tensile_surface_stress_averaged_over_directions_N_per_m": 2.0, "outer_atoms_move_out_from_slab_middle_A": {"O": -0.02}}, "structure": {"origin_choice": 2, "cell": {"a": 5.729, "b": 21.286, "c": 5.728}, "sites": [["Sr", "4a", 0, 0.25, 0.25], ["Sr", "8f", 0, 0.0615, 0.25], ["Hf", "8f", 0, 0.6516, 0.25], ["O", "4b", 0, 0.25, 0.75], ["O", "8f", 0, 0.5537, 0.25], ["O", "16i", 0.1992, 0.1532, 0.0507]], "relaxed_in": "r²SCAN", "starting_structure": "a calculated one from the Materials Project", "slab": {"atoms": 48, "thickness_A": 21.3, "surface_cell": {"a": 5.73, "b": 5.73, "gamma": 90.0}}}, "ground_state": {"method": "r²SCAN", "program": "dft", "energy_above_hull_meV_per_atom": 11, "magnetic_order": "none"}, "notes_on_the_results": {"notes": ["The slab's lowest empty level lies 1.1 eV below the crystal's conduction band. It isn't counted as a state of the face, since it is bound by under 0.7 eV, if at all, and so probably spreads into the vacuum."]}, "run_times": {"this_property": ["The learned potential PET-OMat, first guess at the structure, which DFT may not use (24 atoms): 13 s on 4 vCPUs (AMD EPYC).", "The learned potential PET-OMat, screening and relaxations of candidate slabs, 4 runs: from 80 s (at most 128 atoms, 1 face) to 4.9 min (at most 128 atoms, 12 faces) on 16 vCPUs, summing to 10 min.", "r²SCAN relaxation in a fixed cell (24 atoms, 9 k-points, cell with vacuum, 4 steps): 29 s on 4 vCPUs (Intel Xeon Platinum 8488C).", "r²SCAN single point, 2 runs (24 atoms): 15 s (48 k-points) and 23 s (16 k-points, cell with vacuum) on 4 vCPUs (AMD EPYC).", "r²SCAN relaxation in a fixed cell, 5 runs (cell with vacuum): from 14 s (48 atoms, 9 k-points, 2 steps) to 40 s (72 atoms, 6 k-points, 7 steps) on 16 vCPUs (AMD EPYC), summing to 2.1 min.", "r²SCAN single point, 7 runs (cell with vacuum): from 13 s (48 atoms, 6 k-points) to 34 s (48 atoms, 8 k-points) on 16 vCPUs, summing to 2.7 min.", "r²SCAN single point, 3 runs (24 atoms): from 14 s to 23 s (both of those: 40 k-points) on 4 vCPUs (AMD EPYC), summing to 52 s.", "r²SCAN single point with band energies, 3 runs (cell with vacuum): from 46 s (48 atoms, 16 k-points, bands at 28 k-points) to 81 s (72 atoms, 8 k-points, bands at 22 k-points) on 16 vCPUs (AMD EPYC), summing to 3.3 min.", "r²SCAN single point with band energies (24 atoms, 20 k-points, bands at 1 k-point): 17 s on 4 vCPUs (AMD EPYC).", "HSE06 single point with band energies (24 atoms, 20 k-points, bands at 3 k-points): 29 s on 16 vCPUs (AMD EPYC).", "HSE06 single point, 3 runs (cell with vacuum): from 25 s (24 atoms, 9 k-points) to 1.9 min (48 atoms, 6 k-points) on 16 vCPUs (AMD EPYC), summing to 3.6 min.", "Together these used 6.1 vCPU-hours.", "These runs were for 3 cuts of its faces together."]}}